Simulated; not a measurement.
{"step": "cyclo[CH(Si)CHCHCHCH]* → (Cp)* + Si*", "abbreviations": {"Cp": "cyclopentadienyl, C5H5"}, "face": "NbSi₂(10-12)", "about": "Part of a network of reactions for the thermal atomic layer deposition of NbSi2 on itself. The slab was cut from the crystal at rev-vdW-DF2's lattice (a = 4.810, c = 6.607 Å), and is 7.6 Å thick, with its lowest 52% of atoms held and Si outermost. In rev-vdW-DF2 it had the lowest surface energy, by only 1 to 3%, of 24 endings of 6 low-index faces that aren't polar, each in its smallest cell, at chemical potentials midway between those of the film's equilibria with its two neighbouring solids. In rev-vdW-DF2's tests of this slab with Cl, CO and an adatom, a finer k-mesh than the energies' moved an energy of adsorption by up to 0.006 eV (0.5%), a wider cell (where the site was the same) by 0.01 eV (1.0%), and more held layers by 0.03 eV (2.5%), where the percentages are of those energies' mean size.", "method": "Plane-wave PAW DFT in our DFT code. rev-vdW-DF2 made the structures and vibrations, from starts that learned potentials proposed, and r²SCAN+rVV10, optB88-vdW and RPBE are single points on those structures. optB88-vdW is close kin to rev-vdW-DF2, so their agreement shows little, and RPBE has no dispersion, so it binds large fragments too weakly. A star marks what is adsorbed. Each fragment is alone in its cell on a clean face, where a film that grows is crowded and rough. Energies are electronic, with no zero-point energy unless they say so. The slab is Nb27Si60, with its lowest 45 atoms held, in a cell of 1.53 nm² by 25 Å, with a dipole correction. Its k-mesh is 2×2 shifted for structures and 3×3 shifted for energies, which are extrapolated from a Gaussian smearing of 0.2 eV. Each energy had a search for lower electronic states. rev-vdW-DF2's also tested for a magnet, and the other methods have spin only where it found one. Wavenumbers are with the slab held still, so by the reduced mass the stretch of a bond to one of its atoms is too low, by up to about half where that atom is much the lighter. Reactants and products are each at their lowest found, and apart, from runs that aren't among those timed here. Atoms count as bonded within 1.22 times the sum of their covalent radii plus 0.1 Å, and hollows of different stacking aren't told apart.", "search": "The learned potential PET-MAD began 18 scans and 40 guesses with the bonds half made, and refined the lowest, which it also tried at 24 other places. Another learned potential climbed from 32 copies of the lowest tops. DFT tried 3 of the lowest paths, and a lower one may exist. Moves between sites and conformers are taken to be faster than the step. One calculator jumped between all these structures, which is the likely cause of any warning on its trajectory's energy.", "known_errors": ["Against 15 barriers of small molecules on Ru, Rh, Ir and NiAl, derived from measurements (three are those of functionals that match molecular beams, one of them RPBE), the mean absolute error was 0.41 eV (46% of the mean size) in rev-vdW-DF2, 0.50 (55%) in r²SCAN+rVV10, 0.35 (39%) in optB88-vdW and 0.16 (18%) in RPBE. On average rev-vdW-DF2 put the 7 from the gas 0.56 eV (77%) too low, the 5 splittings on the surface 0.29 eV (31%) too low and the 3 recombinations 0.28 eV (22%) too high. In rev-vdW-DF2, 29 differences between them of over 0.2 eV (0.87 on average) were 58% off, and 86% had the right sign. So rev-vdW-DF2 missed our pass mark (0.2 eV and 25%, with differences under 50% off and 85% right in sign). RPBE met it. Trends between faces are barely tested. No measured case had a halogen, a precursor or a large ligand, or was on Mo or a silicide.", "A random 162 steps were searched again on PET-MAD alone, about three times as hard and from another seed. In rev-vdW-DF2 its top was over 0.1 eV lower (about 14% of a typical barrier) in 24, and that much higher in 11. Only 10 of the lower ones were converged saddles that lead to the products, and those were at most 0.5 eV lower.", "As a test of the program alone, VASP made r²SCAN+rVV10 single points on the same structures for 1099 steps of smaller fragments without spin. Its barriers differed from our DFT code's by a mean 0.004 eV (0.6% of their mean size), and by at most 0.03."], "outcome": "The top is a saddle that was converged on DFT's forces, with a negative curvature along its mode. DFT relaxations from its two sides gave the structures before and after it. Those could stop at 0.05 eV/Å, so either may be a shelf and no true minimum.", "top_above_the_reactants_eV": {"r²SCAN+rVV10": 1.13, "optB88-vdW": 1.02, "RPBE": 1.11}, "reaction_energy_eV": {"rev-vdW-DF2": 0.25, "r²SCAN+rVV10": 0.17, "optB88-vdW": 0.15, "RPBE": 0.12, "range": "0.13 eV, 75% of their mean size (0.10 eV without RPBE)", "signs": "agree"}, "rates": {"about": "By transition-state theory, at kT/h over the highest in free energy of the top and the two sides, with no tunnelling, diffusion or count of equivalent paths. Where two fragments meet, a constant is per site, and is to be multiplied by both coverages. The adsorbate's atoms vibrate harmonically on a rigid slab, with imaginary modes and those under 50 cm⁻¹ raised to that, which understates the entropy of what is loosely bound.", "°C": [200, 300, 400], "forward": {"rev-vdW-DF2_zero_point_change_to_the_top_eV": -0.05, "rev-vdW-DF2_prefactor_over_the_top_at_300_°C_per_s": "5.2e+13", "log10_rate_constant_per_s": {"rev-vdW-DF2": [3.3, 5.2, 6.5], "r²SCAN+rVV10": [2.1, 4.2, 5.7], "optB88-vdW": [3.4, 5.3, 6.6], "RPBE": [2.4, 4.5, 5.9], "range": [1.3, 1.1, 0.9], "range_without_RPBE": [1.3, 1.1, 0.9]}}, "backward": {"rev-vdW-DF2_zero_point_change_to_the_top_eV": -0.05, "rev-vdW-DF2_prefactor_over_the_top_at_300_°C_per_s": "5.6e+12", "log10_rate_constant_per_s": {"rev-vdW-DF2": [4.9, 6.3, 7.3], "r²SCAN+rVV10": [3.0, 4.7, 5.9], "optB88-vdW": [4.0, 5.6, 6.7], "RPBE": [2.7, 4.5, 5.8], "range": [2.2, 1.8, 1.5], "range_without_RPBE": [1.9, 1.6, 1.4]}}}, "in_rev-vdW-DF2": {"apart": {"cyclo[CH(Si)CHCHCHCH]*": "Si to 2 Nb and 3 Si; C to 1 Si (×2)", "(Cp)*": "C to 1 Nb (×2); C to 1 Si", "Si*": "Si to 1 Nb and 3 Si"}, "along_the_path": {"before": {"eV_against_the_top_on_the_structures_mesh": -0.62, "parting_Si1–C2_Å": 1.96, "bonded": "Si to 2 Nb and 3 Si; C to 1 Si (×2)"}, "top": {"eV_against_the_top_on_the_structures_mesh": 0.0, "parting_Si1–C2_Å": 2.34, "bonded": "Si to 2 Nb and 2 Si; C to 1 Si; C to 1 Nb"}, "after": {"eV_against_the_top_on_the_structures_mesh": -0.09, "parting_Si1–C2_Å": 2.9, "bonded": "Si to 2 Nb and 1 Si; C to 1 Si; C to 1 Nb"}}, "at_the_top": {"bonds_to_the_slab_Å": {"Si1–Si(s)": [2.52, 2.81], "Si1–Nb(s)": [2.56, 2.58], "C4–Si(s)": [1.98], "C6–Nb(s)": [2.67]}, "own_bonds_Å": {"Si1–C2": 2.34, "C2–C4": 1.5, "C4–C6": 1.5, "C6–C8": 1.4, "C2–C10": 1.42, "C8–C10": 1.42}, "bader_charge_e": -0.82, "bader_charges_e": {"Si1": -0.06, "C2": -0.18, "C4": -0.52, "C6": -0.2, "C8": -0.07, "C10": -0.07}, "work_function_eV": {"clean": 4.98, "with_it": 4.45}, "d_band_centre_of_the_bonded_atoms_when_clean_eV": 0.62, "largest_move_of_a_slab_atom_Å": 0.23, "wavenumbers_cm-1": "138i 72 95 135 163 208 235 257 281 532 587 610 737 751 799 818 868 903 932 958 1038 1048 1055 1208 1236 1323 1358 1408 3001 3082 3102 3120 3125", "structure_Å": "Si1 0.00 0.00 0.95; C2 -1.83 -0.36 2.36; H3 -1.40 0.29 3.13; C4 -3.01 0.09 1.56; H5 -3.54 0.98 1.93; C6 -3.82 -1.15 1.34; H7 -4.89 -1.12 1.12; C8 -3.14 -2.23 1.92; H9 -3.49 -3.26 1.94; C10 -1.94 -1.77 2.53; H11 -1.25 -2.39 3.08; Nb(s) -0.17 1.42 -1.20; Nb(s) 1.22 -1.51 -0.73; Si(s) -2.47 0.47 -0.31; Si(s) 2.18 0.92 0.09; Nb(s) -3.42 -2.17 -1.10"}}, "run_times": ["a search for a fragment's poses with the learned potential PET-MAD (98 atoms): 994 s on 16 vCPUs (Intel Xeon).", "a search for a step's saddles with the learned potential PET-MAD (98 atoms): 2,759 s on 16 vCPUs (Intel Xeon).", "rev-vdW-DF2 search for a saddle and its ends in our DFT code, with the learned potential PET-MAD choosing the steps, 2 runs (98 atoms): 942 to 1,159 s each on 16 vCPUs (AMD EPYC).", "rev-vdW-DF2 relaxation of a slab in our DFT code (87 atoms): 33 s on 16 vCPUs (AMD EPYC).", "rev-vdW-DF2 single point on a slab in our DFT code, with a search for lower electronic states, 3 runs (87 to 98 atoms): 16 to 691 s each on 16 vCPUs (AMD EPYC, Intel Xeon).", "r²SCAN+rVV10 single point on a slab in our DFT code, with a search for lower electronic states, 2 runs (87 to 98 atoms): 89 to 138 s each on 16 vCPUs (AMD EPYC).", "optB88-vdW single point on a slab in our DFT code, with a search for lower electronic states, 2 runs (87 to 98 atoms): 48 to 162 s each on 16 vCPUs (AMD EPYC, Intel Xeon).", "RPBE single point on a slab in our DFT code, with a search for lower electronic states, 2 runs (87 to 98 atoms): 24 to 83 s each on 16 vCPUs (AMD EPYC, Intel Xeon).", "searches for saddles and their ends with a learned potential, and not DFT (98 atoms): 26 s on one shared H100.", "rev-vdW-DF2 force constants of an adsorbate by finite differences in our DFT code, 2 runs (98 atoms): 420 to 1,467 s each on 16 vCPUs (AMD EPYC, Intel Xeon)."]}